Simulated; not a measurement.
{"formula": "Na2Mn2SnS6", "space_group": "C2/m", "property": "magnetic ground state among collinear orders", "method": {"name": "r²SCAN", "program": "dft", "known_error": "On insulators without a U in our tests, it told rightly whether a magnet has a net moment or is an antiferromagnet in 124 of 135, missed measured ordered moments by 0.4 μB on average, and gave an order to 9 of 22 that really have none. Its competing phases and elements may have used any of our builds. Put on one zero, their energies agreed within 0.13 meV per atom in nine of ten, but about one magnetic run in fifty ended in another state."}, "notes": ["The moments are spins alone, and a site's is that within a sphere whose radius is about 0.4 of its atom's shortest bond.", "A label such as S2 counts that element's sites, in the structure's order.", "The values with spin–orbit coupling rest on a further run, with no atom moved and the spins started along c. All the others leave it out."], "caution": "Some of these results are doubtful; see the notes after them.", "values": {"magnetic_order": "antiferromagnetic", "kind_of_order_is_decided_in_this_method": true, "net_moment_μB_per_formula_unit": 0.0, "site_moments_μB": {"Mn": [3.66, -3.66], "S2": [0.07, -0.07]}, "with_spin_orbit": {"sizes_of_spin_moments_μB": {"Mn": 3.65}}, "without_it_on_the_same_k_points": {"sizes_of_spin_moments_μB": {"Mn": 3.66}}, "list_of_orders": [{"order": "the ground state's order (spins opposed in all of the Mn–Mn pairs at 3.51 Å, all at 3.72 Å, none at 7.04 Å, all at 7.06 Å and all at 7.13 Å)", "energy_meV_per_magnetic_atom": -26}, {"order": "spins opposed in all of the Mn–Mn pairs at 3.51 Å, all at 3.72 Å, all at 7.04 Å, all at 7.06 Å and none at 7.13 Å", "energy_meV_per_magnetic_atom": -26}, {"order": "spins opposed in none of the Mn–Mn pairs at 3.51 Å, all at 3.72 Å, none at 7.04 Å, none at 7.06 Å and all at 7.13 Å", "energy_meV_per_magnetic_atom": -24}, {"order": "spins opposed in all of the Mn–Mn pairs at 3.51 Å, half at 3.72 Å, half at 7.04 Å, none at 7.06 Å and all at 7.13 Å", "energy_meV_per_magnetic_atom": -24}, {"order": "parallel spins", "energy_meV_per_magnetic_atom": 0}]}, "structure": {"cell": {"a": 6.578, "b": 10.52, "c": 7.125, "beta": 108.86}, "sites": [["Na", "4g", 0, 0.1719, 0], ["Mn", "4h", 0, 0.3347, 0.5], ["Sn", "2c", 0, 0, 0.5], ["S", "4i", 0.2828, 0, 0.3049], ["S", "8j", 0.2127, 0.1767, 0.7089]], "relaxed_in": "r²SCAN", "starting_structure": "a calculated one from the Alexandria database"}, "ground_state": {"method": "r²SCAN", "program": "dft", "energy_above_hull_meV_per_atom": 12}, "notes_on_the_results": {"notes": ["By their coarse meshes of k-points, the list's energies can be several meV off.", "Spins are opposed in all of the Mn–Mn pairs at 3.48 Å and in all at 3.74 Å.", "This is the lowest state found from 12 collinear starts. The list's distances and energies, per Mn, are from rougher runs with fewer k-points, on the structure relaxed from parallel spins. With the two compared states relaxed and with the full k-points, this state lies 28 meV per Mn below parallel spins. The list leaves out further states, from −24 up.", "Without a U, the gap in r²SCAN of a compound with moments on an open d shell can be several times too narrow."]}}